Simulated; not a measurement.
{"formula": "HfSbAs", "space_group": "P4/nmm", "property": "electric field gradients and quadrupole couplings", "method": {"name": "r²SCAN", "program": "dft", "known_error": "In our tests on 74 crystals, 83 quadrupole couplings of various elements lay typically 10% from the measured ones, and within 25% four times in five, though small ones can be far off."}, "notes": ["The gradients are for atoms at rest. Vzz is the tensor's principal value of largest size. A coupling is the size of eQVzz/h, for the isotope's tabulated quadrupole moment Q (Stone, IAEA, INDC(NDS)-0833, 2021).", "Spin–orbit coupling is left out, which can move the gradients at and beside Hf and Sb. In our tests it moved some heavy elements' by next to nothing, and Bi's in Bi₂Se₃ by over half."], "caution": "Some of these results are doubtful; see the notes after them.", "values": {"sites": {"Hf": {"Vzz_1e21_V_per_m2": -7.17, "asymmetry": 0.0, "isotope": "177Hf", "quadrupole_coupling_size_MHz": 584, "highest_NQR_line_MHz": 125}, "Sb": {"Vzz_1e21_V_per_m2": 6.05, "asymmetry": 0.0, "isotope": "121Sb", "quadrupole_coupling_size_MHz": 79.5, "highest_NQR_line_MHz": 23.8}, "As": {"Vzz_1e21_V_per_m2": -20.6, "asymmetry": 0.0, "Vzz_axis": "along c", "isotope": "75As", "quadrupole_coupling_size_MHz": 155, "highest_NQR_line_MHz": 77.4}}}, "structure": {"origin_choice": 2, "cell": {"a": 3.896, "c": 8.372}, "sites": [["Hf", "2c", 0.25, 0.25, 0.2475], ["Sb", "2c", 0.25, 0.25, 0.6174], ["As", "2a", 0.75, 0.25, 0]], "relaxed_in": "r²SCAN", "starting_structure": "a calculated one from the Alexandria database"}, "ground_state": {"method": "r²SCAN", "program": "dft", "energy_above_hull_meV_per_atom": 130, "magnetic_order": "none"}, "notes_on_the_results": {"notes": ["By Löwdin's projections, As's p orbital along the axis of Vzz holds 1.36 electrons, and the two across it 1.04 each on average. These counts move charge from anions to cations, so they compare only between sites with like neighbours, and to about 0.03 electron. In our tests such counts followed large changes of a gradient, but not always those of about 10%.", "At Hf and Sb, a coarser mesh of k-points may change the gradient by up to a quarter, or by 0.04 × 10²¹ V/m² where it is small."]}, "run_times": {"this_property": ["r²SCAN single point with electric field gradients (6 atoms, 3,072 k-points): 16 s on 16 vCPUs (AMD EPYC).", "r²SCAN single point with electric field gradients (6 atoms, 1,440 k-points): 21 s on 4 vCPUs (AMD EPYC).", "r²SCAN single point (6 atoms, 648 k-points): 19 s on 4 vCPUs (AMD EPYC).", "Together these used 6.9 vCPU-minutes."]}}